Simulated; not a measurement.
{"formula": "Sn3GeO8", "space_group": "Immm", "property": "core-level binding energy in X-ray photoemission", "of": {"line": "O 1s"}, "method": {"name": "HSE06 without the valence electrons' spin–orbit coupling, with a core electron taken out of one atom in a supercell of 48 atoms, and the valence electrons relaxed (ΔSCF)", "program": "dft", "known_error": "In our tests without moments, this calculation in HSE06 missed 25 measured lines of B to Ti by 0.45 eV on average, mostly on the low side."}, "notes": ["The hole leaves the supercell charged. The DFT code adds 0.61 eV for its periodic images, with the electrons' permittivity of 4.0 to 4.4 that it gives in r²SCAN.", "Counted from the valence band's top, an energy tells as much of that top as of the atom's charge, and a spectrum that is counted from the Fermi level would lie higher.", "The sites of O are numbered as the structure lists them, and a value without a site is the mean over its atoms.", "The energies are the calculation's own, with no measured line to set their scale. In the supercell, the DFT code's search for a lower state of the electrons was off. Satellites, vibrations and surfaces are left out.", "The remaining notes are on the crystal's structure and ground state.", "The gap of an oxide of Zn, Cd, In or tetravalent Sn in r²SCAN is often half the real one."], "values": {"binding_energy_from_the_valence_band_top_eV": 527.09, "binding_energy_from_the_valence_band_top_by_site_eV": {"O1": 527.12, "O2": 527.16, "O3": 527.03}, "counted_from": "the valence band's top"}, "structure": {"cell": {"a": 6.239, "b": 6.609, "c": 6.627}, "sites": [["Sn", "2a", 0, 0, 0], ["Sn", "4f", 0.2494, 0.5, 0], ["Ge", "2b", 0, 0.5, 0.5], ["O", "4g", 0, 0.3028, 0], ["O", "4h", 0, 0.2028, 0.5], ["O", "8m", 0.2675, 0, 0.1874]], "relaxed_in": "r²SCAN", "starting_structure": "an ordered model of a disordered alloy, made by putting other elements into a structure from the Materials Project or the Crystallography Open Database and relaxing it with the learned potential PET-OMat"}, "ground_state": {"method": "r²SCAN", "program": "dft", "energy_above_hull_meV_per_atom": 35, "magnetic_order": "none"}, "notes_on_the_results": {"notes": ["The same calculation in plain r²SCAN gives a mean of 528.64 eV. Part of that difference is the core's own, and alike in all of the element's crystals."]}, "run_times": {"this_property": ["HSE06 single point (12 atoms, 4×4×4 k-mesh): 29 s on 16 vCPUs (Intel Xeon).", "r²SCAN DFPT permittivity and Born charges with their ground state (12 atoms, 5×5×5 k-mesh, further k-points of its own for the field's response): 25 s on 16 vCPUs (AMD EPYC).", "pydefect, image-charge correction: 2 s on 4 vCPUs (AMD EPYC).", "HSE06 ΔSCF core-level binding energy from a ground state and a spin-polarised core-hole run, 3 runs (48 atoms, 16 k-points): 15 to 20 min each on 16 vCPUs (AMD EPYC), summing to 51 min.", "r²SCAN single point (12 atoms, 4×4×4 k-mesh): 5 s on 4 vCPUs (AMD EPYC).", "r²SCAN ΔSCF core-level binding energy from a ground state and a spin-polarised core-hole run, 3 runs (48 atoms, 16 k-points): 48 to 56 s each on 16 vCPUs (AMD EPYC), summing to 2.6 min.", "Together these used 15 vCPU-hours."]}}